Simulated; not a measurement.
{"formula": "GaAl3As4", "space_group": "P-43m", "property": "point defect", "of": {"defect": "O on As's site"}, "method": {"name": "HSE06 supercell at one k-point, with the atoms held where r²SCAN left them after a search in PBEsol, and corrected for its size", "program": "VASP 6.6.1, with our DFT code for the band gap and the permittivities, and pydefect 0.10.1 for the correction", "known_error": "Twenty donors' levels were 0.13 eV from measured ones on average, but the eight deeper than 0.1 eV were 0.3 off and the worst 1.2."}, "notes": ["Charges from +1 to −1 were calculated, in a supercell of 48 atoms whose images lie 9.8 Å apart. There, at one mean-value k-point, away from Γ, VASP relaxed eight defect structures with PBEsol, and then, with r²SCAN, the best at each charge that the defect held. A relaxation stops, often at its first step in the second functional, once it is predicted to gain under 4 meV more in the first or 8 meV in the second, and that gain is counted. One that runs out of steps may have up to 50 meV left. The size correction (after Kumagai and Oba) uses a static permittivity of 11.0.", "Only the nearest neighbours are listed, so longer bonds may be left out.", "The remaining notes are on the crystal's structure and ground state.", "The gap in r²SCAN is typically 20 to 30% too narrow, by our tests."], "values": {"host_band_gap_eV": 1.9, "stable_charges": [1, -1], "further_charges_may_be_stable": true, "transition_levels": [{"charges": "+1/-1", "above_valence_band_eV": 1.36, "below_conduction_band_eV": 0.54}]}, "structure": {"cell": {"a": 5.677}, "sites": [["Ga", "1a", 0, 0, 0], ["Al", "3c", 0, 0.5, 0.5], ["As", "4e", 0.2504, 0.2504, 0.2504]], "relaxed_in": "r²SCAN", "starting_structure": "an ordered model of a disordered alloy, made by putting other elements into a structure from the Materials Project or the Crystallography Open Database and relaxing it with the learned potential PET-OMat"}, "ground_state": {"method": "r²SCAN", "program": "our DFT code", "energy_above_hull_meV_per_atom": 3, "magnetic_order": "none"}, "notes_on_the_results": {"notes": ["VASP then ran HSE06 on four of the defect's structures and on the perfect cell, with the atoms held. Those are the states that were stable in r²SCAN or might become so, and the hybrid hasn't tested any other charge. The valence-band top is the perfect cell's highest level, moved by r²SCAN's step from its k-point to the true top, and the gap of 1.9 eV is HSE06's by our DFT code.", "As the Fermi level rises through the gap, the defect's charge goes from +1 to −1. (+1/−1) lies 1.36 eV above the valence-band top and 0.54 eV below the conduction-band bottom. It takes more than one electron at once, but there the charge 0 lies 0.03 eV higher, so near that a negative U isn't shown.", "Counting from the valence-band top, the study from r²SCAN's energies, in the same gap, has (+1/0) at 1.26 eV; (0/−1) at 1.29 eV.", "At a charge of +1, it has 3 Al at 1.93 Å, where As had 1 Ga at 2.46 Å and 3 Al at 2.46 Å, and lies 0.6 Å off the site. At a charge of −1, it has 3 Al at 1.86 to 1.96 Å, where As had 1 Ga at 2.46 Å and 3 Al at 2.46 Å, and lies 0.9 Å off the site, and one Al atom has moved 0.9 Å towards the defect's site."]}, "run_times": {"this_property": ["Our DFT code, r²SCAN single point (8 atoms, 54 k-points): 6 s on 4 vCPUs (AMD EPYC).", "Our DFT code, HSE06 single point with band energies (8 atoms, 54 k-points, bands at 1 k-point): 14 s on 16 vCPUs (AMD EPYC).", "Our DFT code, r²SCAN single point with band energies (8 atoms, 5×5×5 k-mesh, bands at 4 k-points): 4 s on 4 vCPUs (AMD EPYC).", "Our DFT code, r²SCAN DFPT Γ-point phonons, permittivity and Born charges with their ground state (8 atoms, 5×5×5 k-mesh, 5×5×5 k-mesh for the density and further k-points of its own for the field's response): 24 s on 16 vCPUs (AMD EPYC).", "pydefect, finite-size charge corrections, 12 runs: 2 to 4 s each on 4 vCPUs (AMD EPYC), summing to 28 s.", "Its runs, timed or not, include those on the perfect crystal, and the semilocal search for the defect's structures."]}}